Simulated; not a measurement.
{"formula": "C8H19ClGaN", "space_group": "P-1", "property": "refractive index and optical absorption", "method": {"name": "r²SCAN+rVV10 by independent particles, moved to HSE06's gap, without excitons, local fields, phonons or spin–orbit coupling", "program": "dft", "known_error": "In our tests on three crystals of molecules or rare-gas atoms the refractive index was 6 to 9% too high, partly because their relaxed cells are denser than the measured ones."}, "notes": ["The onsets rest on HSE06's gap, which is too narrow in such crystals, and leave out excitons, which lower a real edge and so take back much of that error, or reverse it. In our two tests, that gap lay 0.3 and 0.4 eV above the measured edge of absorption.", "The remaining notes are on the crystal's structure and ground state.", "In a crystal of molecules, the gap in r²SCAN+rVV10 was typically 35 to 45% narrower than by G₀W₀ in our tests."], "values": {"refractive_index_at_long_wavelengths": 1.63, "electronic_permittivity": 2.65, "refractive_index_at_589_nm": 1.65, "refractive_index_at_589_nm_by_polarisation": {"at 57° from c": 1.62, "at 31° from b": 1.65, "at 34° from c": 1.67}, "birefringence_at_long_wavelengths": 0.039, "birefringence_at_589_nm": 0.044, "abbe_number": 52, "onset_of_direct_absorption_at_1_per_μm_eV": 6.22, "onset_above_band_gap_eV": 0.25, "onset_of_direct_absorption_at_10_per_μm_eV": 6.32, "direct_absorption_at_589_nm_per_μm": 0, "efficiency_of_an_ideal_solar_cell_0.5_μm_thick_by_direct_absorption_percent": 0.0}, "structure": {"cell": {"a": 7.412, "b": 8.759, "c": 8.881, "alpha": 85.07, "beta": 74.39, "gamma": 69.51}, "sites": [["N", "2i", 0.1579, 0.395, 0.3878], ["H", "2i", 0.0276, 0.6508, 0.7298], ["H", "2i", 0.0233, 0.8279, -0.0056], ["H", "2i", 0.1099, 0.0109, 0.6779], ["H", "2i", 0.1544, 0.6275, 0.0433], ["H", "2i", 0.1834, 0.7954, 0.1188], ["H", "2i", 0.1766, 0.4252, 0.8631], ["H", "2i", 0.1803, 0.0782, 0.3623], ["H", "2i", 0.1857, 0.0822, 0.1631], ["H", "2i", 0.1912, 0.3698, 0.146], ["H", "2i", 0.2564, -0.0141, 0.8119], ["H", "2i", 0.3063, 0.2227, 0.9078], ["H", "2i", 0.3389, 0.0468, 0.6181], ["H", "2i", 0.3756, 0.298, 0.7191], ["H", "2i", 0.3912, 0.0936, 0.2188], ["H", "2i", 0.3467, 0.6466, 0.751], ["H", "2i", 0.3792, 0.4162, 0.4813], ["H", "2i", 0.428, 0.2189, 0.4161], ["H", "2i", 0.4494, 0.5096, 0.202], ["H", "2i", 0.4851, 0.6937, 0.8618], ["Ga", "2i", 0.0114, 0.6375, 0.4015], ["C", "2i", 0.0754, 0.7517, 0.0896], ["C", "2i", 0.1012, 0.2387, 0.7698], ["C", "2i", 0.1323, 0.3171, 0.2563], ["C", "2i", 0.2067, 0.0611, 0.7153], ["C", "2i", 0.2289, 0.1327, 0.2504], ["C", "2i", 0.2474, 0.301, 0.8161], ["C", "2i", 0.3713, 0.3481, 0.3874], ["C", "2i", 0.4965, 0.6185, 0.7655], ["Cl", "2i", 0.22, 0.7462, 0.4509]], "relaxed_in": "r²SCAN+rVV10", "starting_structure": "a measured one from the Crystallography Open Database"}, "ground_state": {"method": "r²SCAN+rVV10", "program": "dft", "energy_above_hull_meV_per_atom": 75, "magnetic_order": "none"}, "notes_on_the_results": {"notes": ["Every transition is moved up by 0.89 eV, which makes the least direct gap 5.97 eV, as in HSE06. That is also its band gap.", "The transition across r²SCAN+rVV10's least direct gap, at Γ, is weak: its Kane energy 2|p|²/m is 0.07 eV, as a mean over polarisations. The first transition at that point whose mean Kane energy is 1 eV or more lies 0.51 eV higher.", "Some polarisation reaches 1 per μm at 6.17 eV, and at 6.74 eV all of them do, a spread of 0.56 eV. The first polarisation lies at 39° from b and the last at 58° from c, 83° apart.", "Up to 13 eV, the mean ε₂, smoothed by 0.1 eV, has peaks of 1.3 at 6.5 eV and 1.9 at 7.8 eV.", "The remaining notes are on the crystal's structure and ground state.", "Its volume ends 6% smaller than in the measured structure from which it began. The calculation leaves out thermal and zero-point expansion."]}, "run_times": {"this_property": ["HSE06 single point with band energies (60 atoms, 12 k-points, bands at 8 k-points): 43 s on 16 vCPUs (Intel Xeon).", "r²SCAN+rVV10 single point with independent-particle optics (60 atoms, 36 k-points, 210 bands, k·p interpolation between the k-points): 45 s on 16 vCPUs (Intel Xeon).", "r²SCAN+rVV10 single point with independent-particle optics (60 atoms, 36 k-points, 1 k-point for the optics, 93 empty bands): 40 s on 16 vCPUs (Intel Xeon).", "Together these used 34 vCPU-minutes."]}}